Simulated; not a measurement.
{"formula": "GaRhF6", "space_group": "R-3", "property": "Seebeck coefficient against doping and temperature", "of": {"carriers": "holes"}, "method": {"name": "Boltzmann equation at a constant relaxation time, on r²SCAN's bands with spin–orbit coupling", "program": "The DFT code and BoltzTraP2 26.3.1", "known_error": "In our only tests with gaps over 1 eV in r²SCAN, on three oxides and TiCoSb, whose gaps reach 2.2 eV, it fell short of all 14 measured coefficients, typically by a third."}, "notes": ["BoltzTraP2 interpolated the bands from 144 k-points that symmetry leaves distinct, and misses further points near the edges by about 1 meV.", "Each mass is that of one parabolic band with as many holes and the same conductivity or Seebeck coefficient.", "The values without an axis are for grains of all orientations side by side.", "While one sign of carrier conducts, the coefficient depends on how the relaxation time changes with energy, and not on its length. The second set of values has scattering in proportion to the density of states, which in doped crystals missed measurements by more, nearly always falling short, and sometimes had the wrong sign.", "Doping only moves the Fermi level in the static crystal's bands, which is crude at 10²¹ per cm³. Phonon drag and polarons are left out, and whether the crystal can be so doped or so heated isn't calculated.", "The remaining notes are on the crystal's structure and ground state.", "In our tests on compounds of Rh, Ir, Pd, Pt or Au with oxygen or a halogen, the gap in r²SCAN was typically 30 to 50% narrower than HSE06's, which may itself be too wide."], "caution": "Some of these results are doubtful; see the notes after them.", "values": {"net_doping_per_cm3": [1e+18, 1e+19, 1e+20, 1e+21], "seebeck_coefficient_microvolt_per_K": {"300 K": [847, 649, 450, 249], "600 K": [867, 668, 470, 269], "900 K": [896, 698, 499, 300]}, "seebeck_coefficient_with_scattering_by_density_of_states_microvolt_per_K": {"300 K": [830, 632, 433, 234], "600 K": [865, 667, 468, 268], "900 K": [909, 711, 512, 314]}, "seebeck_coefficient_by_axis_microvolt_per_K": {"a": {"300 K": [848, 649, 451, 250], "600 K": [871, 673, 474, 274], "900 K": [911, 713, 514, 316]}, "c": {"300 K": [846, 648, 449, 248], "600 K": [862, 663, 464, 263], "900 K": [879, 680, 482, 281]}}, "conductivity_over_relaxation_time_1e18_per_ohm_m_s": {"300 K": [0.00095, 0.0095, 0.095, 0.9], "600 K": [0.00052, 0.0052, 0.052, 0.5], "900 K": [0.00037, 0.0037, 0.036, 0.35]}, "conductivity_over_relaxation_time_by_axis_1e18_per_ohm_m_s": {"a": {"300 K": [0.00073, 0.0073, 0.072, 0.69], "600 K": [0.0004, 0.004, 0.04, 0.39], "900 K": [0.0003, 0.003, 0.03, 0.29]}, "c": {"300 K": [0.0014, 0.014, 0.14, 1.3], "600 K": [0.00075, 0.0075, 0.075, 0.72], "900 K": [0.0005, 0.005, 0.05, 0.48]}}, "fermi_level_below_the_valence_band_top_eV": {"300 K": [-0.22, -0.16, -0.1, -0.04], "600 K": [-0.47, -0.35, -0.23, -0.11], "900 K": [-0.73, -0.55, -0.38, -0.19]}, "conductivity_mass_in_electron_masses": {"300 K": [30, 30, 30, 31], "600 K": [54, 54, 54, 57], "900 K": [77, 77, 77, 80]}, "seebeck_mass_in_electron_masses": {"300 K": [15, 15, 15, 15], "600 K": [9.0, 9.0, 8.9, 8.5], "900 K": [7.5, 7.5, 7.5, 7.3]}, "highest_power_factor_over_relaxation_time_1e10_W_per_m_K2_s": {"300 K": 5.6, "600 K": 3.6, "900 K": 3.2}, "doping_at_that_power_factor_per_cm3": {"300 K": 1e+21, "600 K": 1e+21, "900 K": 1e+21}, "seebeck_coefficient_at_that_power_factor_microvolt_per_K": {"300 K": 249, "600 K": 269, "900 K": 300}, "gap_of_these_bands_eV": 2.22}, "structure": {"cell": {"a": 4.899, "c": 13.388}, "sites": [["Ga", "3a", 0, 0, 0], ["Rh", "3b", 0, 0, 0.5], ["F", "18f", 0.009, 0.3591, 0.7478]], "relaxed_in": "r²SCAN", "starting_structure": "a calculated one, made by putting other elements into a structure from the Materials Project or the Crystallography Open Database and relaxing it with the learned potential PET-OMat"}, "ground_state": {"method": "r²SCAN", "program": "dft", "energy_above_hull_meV_per_atom": 25, "magnetic_order": "none"}, "notes_on_the_results": {"notes": ["The holes are so heavy that they may hop rather than move in bands, which the calculation assumes.", "The bands have a gap of 2.22 eV, against a gap of 2.25 eV without spin–orbit coupling.", "Within 0.3 eV of their top, the valence bands have maxima at the zone-boundary point k = (0, 0.5, 1) (3 valleys), at a point near k = (0.24, 0.1, 1.32) (one valley, 0.22 eV lower) and at the zone-boundary point k = (0, 0, 1.5) (one valley, 0.26 eV lower). Here k is in the reciprocal axes of the conventional cell. Valleys with a barrier of under 15 meV between them count as one.", "The highest power factor is sought among the dopings of 10¹⁷ to 10²¹ per cm³ that give the coefficient the carriers' own sign, and leave the Fermi level within 0.5 eV of the gap. At 300, 600 and 900 K it is still rising at one of those limits."]}, "run_times": {"this_property": ["r²SCAN+SOC single point with band energies, 2 runs (8 atoms, 100 k-points): 8 s (bands at 94 k-points) and 10 s (bands at 74 k-points) on 16 vCPUs (Intel Xeon).", "BoltzTraP2, band interpolation and Boltzmann transport (8 atoms, 5 bands, 144 irreducible k-points): 5 s on 4 vCPUs (Intel Xeon).", "BoltzTraP2, band interpolation and search for valleys (8 atoms, 5 bands, 144 irreducible k-points): 3 s on 4 vCPUs (Intel Xeon).", "Together these used 5.3 vCPU-minutes."]}}